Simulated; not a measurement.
{"formula": "TaNbRhCu", "space_group": "Pmmm", "property": "relaxed structure and formation energy", "method": {"name": "r²SCAN", "program": "dft", "known_error": "On alloys and other crystals with few anions or none in our tests, it missed measured formation enthalpies by 0.05 eV per atom and volumes by 1.5% on average. Its competing phases and elements may have used any of our builds. Put on one zero, their energies agreed within 0.13 meV per atom in nine of ten, but about one magnetic run in fifty ended in another state."}, "notes": ["A learned potential took the relaxation's first steps, and DFT finished it. No distortion of lower symmetry was looked for, except any that an order of spins or orbitals brings, so the crystal may be unstable against one.", "The values with spin–orbit coupling rest on a further run, with no atom moved. All the others leave it out.", "The hull is built from a list of measured and predicted phases of these elements, in the same method. Most of those were relaxed by a learned potential and then loosely by DFT, which in a few left the potential's cell as it was.", "In our tests the cohesive energies of 22 transition metals missed by 0.4 eV per atom on average, and a compound carries its elements' errors in proportion.", "The states at the Fermi level are averaged over about 0.1 eV.", "The formation energy is relative to bcc Ta, bcc Nb, fcc Rh and fcc Cu.", "Our list of phases has no other structure of this formula, so none was compared."], "structure": {"cell": {"a": 3.882, "b": 3.954, "c": 3.948}, "sites": [["Ta", "1a", 0, 0, 0], ["Nb", "1d", 0.5, 0, 0.5], ["Rh", "1f", 0.5, 0.5, 0], ["Cu", "1g", 0, 0.5, 0.5]], "relaxed_in": "r²SCAN", "before_relaxation": {"source": "a calculated one from the Alexandria database", "space_group": "Pmmm", "cell": {"a": 3.925, "b": 3.975, "c": 3.991}, "sites": [["Ta", "1a", 0, 0, 0], ["Nb", "1d", 0.5, 0, 0.5], ["Rh", "1f", 0.5, 0.5, 0], ["Cu", "1g", 0, 0.5, 0.5]]}}, "values": {"formation_energy_eV_per_atom": -0.202, "energy_above_hull_meV_per_atom": 100, "cohesive_energy_eV_per_atom": 6.13, "band_gap_eV": 0.0, "states_at_fermi_level_per_eV_per_atom": 0.72, "unenhanced_sommerfeld_coefficient_mJ_per_K2_per_mol_of_atoms": 1.71, "density_g_per_cm3": 12.07, "volume_Å3_per_atom": 15.15, "magnetic_order": "none", "formation_energy_with_spin_orbit_eV_per_atom": -0.204, "band_gap_with_spin_orbit_eV": 0.0, "states_at_fermi_level_with_spin_orbit_per_eV_per_atom": 0.71, "dimensions_of_bonding": 3, "is_polar": false, "nearest_neighbours_Å": {"Rh–Cu": 2.77, "Ta–Nb": 2.77}, "neighbours": {"Ta": "4 Nb at 2.77 Å, 4 Rh at 2.77 Å and 4 Cu at 2.79 Å [cuboctahedron]", "Nb": "4 Ta at 2.77 Å, 4 Cu at 2.77 Å and 4 Rh at 2.79 Å [cuboctahedron]", "Rh": "4 Cu at 2.77 Å, 4 Ta at 2.77 Å and 4 Nb at 2.79 Å [cuboctahedron]", "Cu": "4 Rh at 2.77 Å, 4 Nb at 2.77 Å and 4 Ta at 2.79 Å [cuboctahedron]"}, "shortest_distances_of_other_pairs_Å": {"Ta–Ta": 3.88, "Nb–Nb": 3.88, "Rh–Rh": 3.88, "Cu–Cu": 3.88}, "lowest_mixture_of_other_formulas": [{"formula": "Ta3Nb3Rh2", "space_group": "Pmm2", "share_of_atoms": 0.5, "formation_energy_eV_per_atom": -0.342, "structure_is_from": "OQMD"}, {"formula": "TaRh2Cu", "space_group": "Fm-3m", "share_of_atoms": 0.2, "formation_energy_eV_per_atom": -0.495, "structure_is_from": "the Materials Project"}, {"formula": "Cu", "share_of_atoms": 0.2}, {"formula": "TaNb5Rh2", "space_group": "P-4m2", "share_of_atoms": 0.1, "formation_energy_eV_per_atom": -0.324, "structure_is_from": "OQMD"}], "energy_above_that_mixture_meV_per_atom": 100}, "notes_on_the_results": {"notes": ["No lower state came from starting with parallel or opposed spins."]}, "run_times": {"relaxation_and_ground_state": ["The learned potential PET-MAD, first guess at the structure, which DFT may not use (4 atoms): 14 s on 4 vCPUs (AMD EPYC).", "r²SCAN single point, 11 runs: from 10 s (4 atoms, 128 k-points, spin-polarised) to 26 s (8 atoms, 250 k-points, spin-polarised, light settings) on 4 vCPUs (Intel Xeon), summing to 3.1 min.", "r²SCAN relaxation (4 atoms, 588 k-points, 5 steps): 18 s on 4 vCPUs (Intel Xeon).", "r²SCAN relaxation (4 atoms, 3,456 k-points, 6 steps): 22 s on 16 vCPUs (Intel Xeon).", "r²SCAN single point with band energies (4 atoms, 686 k-points, bands at 569 k-points): 23 s on 4 vCPUs (Intel Xeon).", "r²SCAN single point with density of states (4 atoms, 2,304 k-points): 33 s on 4 vCPUs (Intel Xeon).", "r²SCAN+SOC single point with density of states (4 atoms, 2,304 k-points): 16 s on 16 vCPUs (AMD EPYC).", "Together these used 28 vCPU-minutes."]}}